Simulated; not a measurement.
{"formula": "Y4Ni3Ga", "space_group": "Pmm2", "property": "relaxed structure and formation energy", "method": {"name": "r²SCAN", "program": "dft", "known_error": "On alloys and other crystals with few anions or none in our tests, it missed measured formation enthalpies by 0.05 eV per atom and volumes by 1.5% on average. Its competing phases and elements may have used any of our builds. Put on one zero, their energies agreed within 0.13 meV per atom in nine of ten, but about one magnetic run in fifty ended in another state."}, "notes": ["A learned potential took the relaxation's first steps, and DFT finished it. No distortion of lower symmetry was looked for, except any that an order of spins or orbitals brings, so the crystal may be unstable against one.", "The hull is built from a list of measured and predicted phases of these elements, in the same method. Most of those were relaxed by a learned potential and then loosely by DFT, which in a few left the potential's cell as it was.", "In our tests the cohesive energies of 22 transition metals missed by 0.4 eV per atom on average, and a compound carries its elements' errors in proportion.", "The states at the Fermi level are averaged over about 0.1 eV.", "A label such as Y1 counts that element's sites, in the structure's order.", "The formation energy is relative to hcp Y (ferromagnetic in r²SCAN, unlike the real metal; the moments lower that metal by about 40 meV per Y atom), ferromagnetic fcc Ni and α-Ga.", "Our list of phases has no other structure of this formula, so none was compared."], "values": {"formation_energy_eV_per_atom": -0.444, "energy_above_hull_meV_per_atom": 28, "cohesive_energy_eV_per_atom": 4.6, "band_gap_eV": 0.0, "states_at_fermi_level_per_eV_per_atom": 0.62, "unenhanced_sommerfeld_coefficient_mJ_per_K2_per_mol_of_atoms": 1.46, "density_g_per_cm3": 5.96, "volume_Å3_per_atom": 20.94, "magnetic_order": "none", "dimensions_of_bonding": 3, "is_polar": true, "nearest_neighbours_Å": {"Ni–Ni": 2.54, "Ni–Ga": 2.58, "Y–Ni": 2.8}, "neighbours": {"Y1": "3 Ni (2 at 2.91 and 1 at 3.04 Å), 4 Ga at 2.96 Å and 8 Y (4 at 3.70, 2 at 3.73 and 2 at 3.78 Å)", "Y2": "5 Ni (1 at 2.89 and 4 at 2.98 Å), 2 Ga at 2.96 Å and 4 Y at 3.60 Å", "Y3": "7 Ni (2 at 2.80, 4 at 2.94 and 1 at 3.04 Å) and 6 Y (2 at 3.49 and 4 at 3.60 Å)", "Y4": "6 Ni (2 at 2.80 and 4 at 2.93 Å), 1 Ga at 3.13 Å and 8 Y (2 at 3.49, 4 at 3.70 and 2 at 3.78 Å)", "Ni1 and Ni2": "2 Ni at 2.54 Å and 7 Y at 2.80 to 3.04 Å", "Ni3": "2 Ga at 2.58 Å (112° apart) and 7 Y (2 at 2.91, 4 at 2.98 and 1 at 3.04 Å)", "Ga": "2 Ni at 2.58 Å (112° apart) and 7 Y (6 at 2.96 and 1 at 3.13 Å)"}, "shortest_distances_of_other_pairs_Å": {"Ga–Ga": 3.78}, "lowest_mixture_of_other_formulas": [{"formula": "YNi", "space_group": "Pnma", "share_of_atoms": 0.75, "formation_energy_eV_per_atom": -0.374, "structure_is_from": "the Materials Project"}, {"formula": "YGa", "space_group": "Cmcm", "share_of_atoms": 0.25, "formation_energy_eV_per_atom": -0.764, "structure_is_from": "the Materials Project"}], "energy_above_that_mixture_meV_per_atom": 28}, "structure": {"cell": {"a": 3.779, "b": 4.278, "c": 10.361}, "sites": [["Y", "1a", 0, 0, 0], ["Y", "1b", 0, 0.5, 0.2946], ["Y", "1c", 0.5, 0, 0.5067], ["Y", "1d", 0.5, 0.5, 0.7727], ["Ni", "1a", 0, 0, 0.7067], ["Ni", "1b", 0, 0.5, 0.5738], ["Ni", "1c", 0.5, 0, 0.213], ["Ga", "1d", 0.5, 0.5, 0.0744]], "relaxed_in": "r²SCAN", "before_relaxation": {"source": "a calculated one from the Alexandria database", "space_group": "Pmm2", "cell": {"a": 3.749, "b": 4.296, "c": 10.519}, "sites": [["Y", "1a", 0, 0, 0], ["Y", "1b", 0, 0.5, 0.2969], ["Y", "1c", 0.5, 0, 0.5094], ["Y", "1d", 0.5, 0.5, 0.7761], ["Ni", "1a", 0, 0, 0.713], ["Ni", "1b", 0, 0.5, 0.5735], ["Ni", "1c", 0.5, 0, 0.2161], ["Ga", "1d", 0.5, 0.5, 0.0762]]}}, "notes_on_the_results": {"notes": ["The relaxed crystal is itself among the listed phases, one from Alexandria.", "No lower state came from starting with parallel spins."]}, "run_times": {"relaxation_and_ground_state": ["The learned potential PET-OMat, first guess at the structure, which DFT may not use (8 atoms): 10 s on 4 vCPUs (AMD EPYC).", "r²SCAN single point, 5 runs (8 atoms): from 21 s (60 k-points, spin-polarised) to 54 s (528 k-points) on 4 vCPUs, summing to 2.8 min.", "r²SCAN relaxation (8 atoms, 240 k-points, 6 steps): 12 s on 16 vCPUs (AMD EPYC).", "r²SCAN single point with band energies (8 atoms, 288 k-points, bands at 255 k-points): 49 s on 4 vCPUs (Intel Xeon 6975P-C).", "Together these used 18 vCPU-minutes."]}}